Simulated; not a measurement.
{"formula": "SrMg14VO16", "space_group": "Pmmm", "property": "phonon spectrum", "method": {"name": "harmonic phonons by finite displacements in r²SCAN+U", "program": "The DFT code for the forces and phonopy 4.13 for the interpolation, with our own scripts for the force constants and sums", "known_error": "In our tests of r²SCAN on magnetic insulators, mostly with a U, the highest optical frequency at Γ, without any longitudinal shift, was typically 1% from the measured one and at worst 35% (17 crystals), and the entropy, which lacks the spins' part, up to 22% too low (4)."}, "notes": ["The force constants are from frozen waves at 8 distinct wavevectors, on a superlattice that is at least 8 Å across.", "The LO–TO splitting is from Born charges and ε∞ found by perturbation theory with PBEsol+U, on the crystal as relaxed in PBEsol+U, with a U of 2.4 eV on V, so the longitudinal modes and the highest frequency are less sure than the rest.", "The optical frequencies at Γ are without the shift of the longitudinal modes.", "On a superlattice under 10 Å across the displacements may be off by 5% or more, since it has few of the long waves on which they rest.", "The sums over the modes are given whether or not the crystal survives to each temperature, and leave out anharmonicity, thermal expansion and the spins' part.", "But for a few atoms, the crystal's cell is nearly 16 copies of a smaller one.", "The smaller cell's bands and phonon branches are folded into this one's zone, so a gap may be direct, or a state or mode lie at Γ, only by that folding.", "An instability between the calculated wavevectors could be missed, as could a weak one to a uniform strain.", "The Debye temperature is that of a Debye spectrum with the same mean frequency, and can lie far from the usual one, which rests on the sound waves.", "The dispersion's lines are in the reciprocal axes of the conventional cell, and run from Γ up to the wave that doubles the primitive cell. A point with * is interpolated, which is least sure for the lowest branches, and can make a real mode imaginary. At ζ = 0 the longitudinal modes have their shift for that direction. On a superlattice under 10 Å across, a low mode with * can be off by half or more, as one was in our test of HfVGe. Only the lowest and the highest modes are listed, and … stands for the rest.", "Wavevectors q are in the reciprocal axes of the conventional cell.", "The remaining notes are on the crystal's structure and ground state.", "In our tests on oxides, the gap in r²SCAN with a U missed measured ones by 0.5 eV on average, and was about as often too wide as too narrow.", "r²SCAN+U can choose the wrong magnetic order, or give one to a crystal that really has none."], "caution": "The crystal's structure or ground state is in some doubt; see the notes after the results.", "structure": {"cell": {"a": 4.341, "b": 8.545, "c": 8.62}, "sites": [["Sr", "1a", 0, 0, 0], ["Mg", "1e", 0, 0.5, 0], ["Mg", "1g", 0, 0.5, 0.5], ["Mg", "2o", 0.5, 0.2595, 0], ["Mg", "2p", 0.5, 0.2517, 0.5], ["Mg", "2s", 0.5, 0, 0.2583], ["Mg", "2t", 0.5, 0.5, 0.2514], ["Mg", "4u", 0, 0.2556, 0.255], ["V", "1c", 0, 0, 0.5], ["O", "1b", 0.5, 0, 0], ["O", "1d", 0.5, 0, 0.5], ["O", "1f", 0.5, 0.5, 0], ["O", "1h", 0.5, 0.5, 0.5], ["O", "2m", 0, 0.2725, 0], ["O", "2n", 0, 0.2569, 0.5], ["O", "2q", 0, 0, 0.2655], ["O", "2r", 0, 0.5, 0.2548], ["O", "4v", 0.5, 0.25, 0.2507]], "relaxed_in": "r²SCAN+U (U = 1 eV on V)", "starting_structure": "a calculated one from the Materials Project"}, "values": {"has_imaginary_modes": false, "highest_frequency_cm-1": 811, "optical_frequencies_at_gamma_cm-1": [39, 51, 131, 186, 187, 188, 201, 203, 206, 209, 213, 235, 239, 242, 247, 250, 250, 254, 266, 268, 279, 281, 281, 288, 289, 289, 290, 290, 293, 306, 307, 310, 312, 316, 317, 318, 318, 320, 323, 324, 324, 324, 328, 331, 336, 338, 339, 345, 348, 352, 353, 363, 367, 368, 369, 371, 379, 383, 389, 390, 390, 392, 404, 408, 410, 416, 418, 418, 441, 444, 444, 445, 448, 457, 462, 468, 469, 475, 494, 506, 506, 529, 534, 557, 563, 581, 599, 599, 641, 661, 669, 705, 721], "highest_longitudinal_frequency_at_gamma_cm-1": 759, "frequencies_at_zone_boundary_cm-1": {"q = (0, 0, 1/2)": [32, 94, 103, 106, 109, 120, 153, 168, 168, 198, 200, 204, 212, 222, 235, 239, 246, 247, 248, 251, 262, 263, 265, 282, 285, 285, 286, 289, 293, 294, 296, 300, 302, 304, 304, 304, 305, 308, 309, 310, 316, 319, 329, 333, 336, 338, 340, 341, 344, 344, 345, 347, 349, 356, 368, 368, 372, 377, 381, 384, 384, 389, 396, 402, 404, 406, 409, 414, 417, 423, 424, 425, 435, 442, 452, 460, 467, 472, 490, 491, 493, 498, 519, 523, 523, 529, 530, 570, 582, 602, 616, 661, 674, 703, 721, 732], "q = (0, 1/2, 0)": [45, 97, 102, 110, 111, 122, 158, 163, 170, 188, 197, 197, 227, 229, 236, 236, 237, 239, 246, 258, 259, 264, 268, 276, 281, 281, 286, 290, 294, 294, 295, 296, 297, 300, 304, 305, 312, 314, 317, 317, 318, 318, 323, 331, 331, 331, 336, 343, 346, 346, 348, 351, 353, 358, 359, 361, 368, 374, 374, 380, 384, 386, 390, 396, 402, 402, 402, 411, 418, 426, 431, 434, 445, 451, 452, 460, 468, 474, 478, 480, 480, 502, 507, 512, 513, 545, 564, 568, 589, 610, 620, 641, 680, 701, 721, 749], "q = (0, 1/2, 1/2)": [73, 87, 112, 124, 128, 141, 144, 152, 160, 168, 212, 219, 227, 227, 246, 247, 247, 248, 257, 260, 266, 267, 268, 270, 272, 275, 279, 279, 283, 284, 284, 284, 286, 297, 298, 299, 307, 310, 311, 312, 323, 327, 328, 330, 339, 341, 343, 347, 350, 352, 354, 356, 359, 359, 364, 365, 365, 365, 371, 378, 382, 385, 391, 392, 396, 398, 400, 412, 415, 417, 435, 439, 441, 445, 445, 463, 478, 479, 482, 488, 492, 497, 507, 514, 533, 535, 537, 559, 584, 598, 632, 657, 680, 704, 721, 755], "q = (1/2, 0, 0)": [131, 137, 143, 150, 202, 205, 209, 210, 218, 222, 226, 228, 228, 230, 232, 232, 235, 237, 239, 242, 242, 249, 251, 267, 268, 269, 276, 283, 288, 289, 293, 293, 294, 294, 301, 307, 310, 311, 312, 313, 313, 315, 315, 317, 318, 327, 336, 337, 346, 348, 353, 358, 366, 368, 370, 372, 372, 376, 377, 388, 389, 402, 406, 408, 410, 412, 422, 423, 426, 443, 452, 453, 457, 477, 481, 483, 498, 506, 514, 514, 525, 532, 539, 542, 545, 546, 553, 565, 569, 572, 578, 638, 643, 659, 677, 806], "q = (1/2, 1/2, 0)": [136, 149, 149, 153, 194, 202, 210, 217, 217, 219, 223, 225, 226, 234, 235, 239, 240, 244, 246, 249, 254, 260, 261, 261, 263, 265, 267, 269, 273, 274, 284, 286, 291, 293, 301, 306, 307, 312, 313, 314, 315, 323, 328, 329, 331, 335, 336, 336, 337, 345, 348, 355, 364, 364, 369, 374, 376, 382, 388, 394, 398, 399, 408, 412, 425, 426, 427, 431, 433, 436, 440, 442, 446, 460, 464, 469, 472, 476, 496, 506, 533, 538, 543, 546, 546, 550, 555, 575, 578, 581, 582, 638, 638, 671, 683, 809], "q = (1/2, 0, 1/2)": [141, 146, 157, 164, 189, 204, 208, 211, 219, 225, 226, 232, 232, 234, 238, 238, 239, 241, 252, 254, 256, 258, 258, 260, 262, 264, 265, 269, 269, 270, 284, 286, 291, 291, 294, 301, 308, 310, 312, 312, 312, 318, 325, 327, 334, 334, 339, 341, 342, 342, 346, 350, 362, 363, 364, 365, 371, 372, 384, 385, 398, 408, 411, 418, 423, 429, 432, 443, 444, 447, 447, 452, 453, 456, 474, 475, 478, 479, 489, 491, 515, 540, 545, 546, 548, 549, 558, 571, 573, 576, 582, 643, 659, 666, 670, 807], "q = (1/2, 1/2, 1/2)": [148, 154, 159, 164, 203, 209, 209, 210, 211, 211, 214, 216, 217, 226, 231, 239, 240, 242, 247, 249, 252, 252, 253, 253, 261, 270, 275, 276, 278, 278, 293, 295, 298, 298, 300, 301, 301, 311, 314, 314, 321, 322, 329, 334, 336, 337, 344, 350, 351, 358, 360, 366, 366, 369, 369, 371, 372, 376, 378, 382, 391, 395, 396, 397, 400, 414, 429, 437, 437, 444, 445, 448, 453, 455, 462, 464, 472, 491, 493, 494, 502, 526, 527, 539, 550, 555, 567, 581, 583, 584, 588, 642, 654, 672, 682, 811]}, "dispersion_cm-1": {"(ζ, 0, 0)": {"ζ = 0": [0, 0, 0, 39, 51, 132, 186, 188, 188, 201, 203, 206, 209, 213, 235, 239, 242, "…", 641, 661, 669, 705, 759], "ζ = 1/4*": [83, 84, 109, 111, 149, 186, 192, 197, 199, 200, 204, 219, 234, 239, 240, "…", 639, 657, 660, 688, 784], "ζ = 1/2": [131, 137, 143, 150, 202, 205, 209, 210, 218, 222, 226, 228, 228, 230, 232, "…", 638, 643, 659, 677, 806]}, "(0, ζ, 0)": {"ζ = 0": [0, 0, 0, 51, 80, 131, 187, 188, 188, 201, 203, 206, 209, 213, 235, 240, 242, "…", 641, 669, 705, 721, 732], "ζ = 1/4*": [43, 55, 64, 84, 95, 129, 163, 169, 188, 200, 202, 212, 218, 226, 229, "…", 641, 675, 703, 721, 741], "ζ = 1/2": [45, 97, 102, 110, 111, 122, 158, 163, 170, 188, 197, 197, 227, 229, 236, "…", 641, 680, 701, 721, 749]}, "(0, 0, ζ)": {"ζ = 0": [0, 0, 0, 39, 80, 131, 186, 187, 194, 201, 203, 206, 209, 213, 235, 239, 242, "…", 661, 669, 705, 716, 721], "ζ = 1/4*": [33, 54, 61, 79, 98, 126, 160, 175, 197, 200, 208, 209, 216, 216, 225, "…", 661, 672, 703, 721, 725], "ζ = 1/2": [32, 94, 103, 106, 109, 120, 153, 168, 168, 198, 200, 204, 212, 222, 235, 239, "…", 661, 674, 703, 721, 732]}}, "density_of_states": {"bin_width_cm-1": 50, "percent_of_modes": [0, 1, 3, 4, 11, 16, 17, 14, 11, 7, 6, 4, 2, 3, 1, 1, 0]}, "mean_frequency_cm-1": 364, "mean_frequency_by_element_cm-1": {"Sr": 220, "Mg": 319, "V": 294, "O": 416}, "debye_temperature_of_the_mean_frequency_K": 697, "widest_gap_cm-1": 0, "zero_point_energy_meV_per_atom": 67.6, "vibrational_free_energy_meV_per_atom": {"50 K": 68, "100 K": 67, "200 K": 61, "298 K": 48, "600 K": -28, "1000 K": -185}, "vibrational_entropy_J_per_K_mol_atoms": {"50 K": 0.3, "100 K": 2.3, "200 K": 9.3, "298 K": 16.1, "600 K": 31.2, "1000 K": 43.4}, "isochoric_heat_capacity_J_per_K_mol_atoms": {"50 K": 1.0, "100 K": 5.7, "200 K": 14.8, "298 K": 19.2, "600 K": 23.3, "1000 K": 24.3}, "isochoric_specific_heat_at_298_K_J_per_g_K": 0.836, "mean_on_site_force_constant_N_per_m": {"Sr": 347, "Mg": 162, "V": 308, "O": 182}, "rms_displacement_along_one_axis_at_298_K_Å": {"Sr": 0.067, "Mg": 0.07, "V": 0.056, "O": 0.076}, "rms_displacement_along_one_axis_at_0_K_Å": {"Sr": 0.035, "Mg": 0.05, "V": 0.037, "O": 0.055}, "rms_displacement_by_axis_at_298_K_Å": {"Sr": {"a": 0.05, "b": 0.078, "c": 0.069}, "Mg": {"a": 0.072, "b": 0.068, "c": 0.071}, "V": {"a": 0.057, "b": 0.059, "c": 0.051}, "O": {"a": 0.071, "b": 0.079, "c": 0.079}}}, "ground_state": {"method": "r²SCAN+U", "program": "dft", "energy_above_hull_meV_per_atom": 112, "magnetic_order": "antiferromagnetic"}, "notes_on_the_results": {"notes": ["The zone's boundary is listed only where a wave doubles the cell. The softest mode there has 43% of its kinetic energy on Sr, 39% on O and 18% on Mg, and moves the atoms mostly along b. O moves furthest.", "The spectrum has no gap wider than 6 cm⁻¹.", "The forces are those of its calculated antiferromagnetic order at 0 K.", "The remaining notes are on the crystal's structure and ground state.", "The lowest calculated mixture of competing phases rests on the fitted energy of V, with which that metal's compounds are usually off by 0.1 eV for each of its atoms, and seldom by over 0.3. Alloys and other metal-rich compounds of V are left out in r²SCAN+U, and one of them might lower the mixture."]}, "run_times": {"this_property": ["r²SCAN+U single point, 144 runs (spin-polarised): from 35 s (64 atoms, 48 k-points) to 4.7 min (128 atoms, 24 k-points) on 16 vCPUs, summing to 4.5 h.", "PBEsol+U single point, 2 runs (64 atoms, spin-polarised): 24 s (3×3×3 k-mesh) and 39 s (81 k-points) on 16 vCPUs (Intel Xeon).", "PBEsol+U relaxation (64 atoms, 3×3×3 k-mesh, spin-polarised, 5 steps): 21 s on 16 vCPUs (AMD EPYC).", "PBEsol+U single point with band energies, 2 runs (64 atoms, 81 k-points, spin-polarised): 35 s (bands at 8 k-points) and 51 s (bands at 33 k-points) on 16 vCPUs (AMD EPYC).", "PBEsol+U DFPT permittivity and Born charges with their ground state (64 atoms, 45 k-points, further k-points of its own for the field's response, spin-polarised): 5.3 min on 16 vCPUs (AMD EPYC).", "phonopy, phonon spectrum and thermal properties from given force constants (32 atoms): 16 s on 4 vCPUs (Intel Xeon).", "phonopy, phonon density of states from given force constants (32 atoms): 3 s on 4 vCPUs (Intel Xeon).", "phonopy, phonon dispersion from given force constants (32 atoms): 2 s on 4 vCPUs (Intel Xeon).", "Together these used 74 vCPU-hours."]}}